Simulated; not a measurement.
{"step": "CH3NH2* → CH3NH* + H*", "face": "D0₂₃-ZrAl₃(110)", "about": "Part of a network of reactions for the thermal atomic layer deposition of ZrAl3 on itself. The slab was cut from the crystal at rev-vdW-DF2's lattice (a = 4.007, c = 17.296 Å), and is 8.6 Å thick, with its lowest 57% of atoms held and Al outermost. In rev-vdW-DF2 it had the lowest surface energy of 26 endings of 5 low-index faces that aren't polar, each in its smallest cell, at chemical potentials midway between those of the film's equilibria with its two neighbouring solids. In rev-vdW-DF2's tests of this slab with Cl, CO and an adatom, a finer k-mesh than the energies' moved an energy of adsorption by up to 0.03 eV (1.9%), a wider cell (where the site was the same) by 0.01 eV (0.7%), and more held layers by 0.05 eV (3.6%), where the percentages are of those energies' mean size. The film is taken to be this form of the crystal, though it may grow in another, or be amorphous.", "method": "Plane-wave PAW DFT in our DFT code. rev-vdW-DF2 made the structures and vibrations, from starts that learned potentials proposed, and r²SCAN+rVV10, optB88-vdW and RPBE are single points on those structures. optB88-vdW is close kin to rev-vdW-DF2, so their agreement shows little, and RPBE has no dispersion, so it binds large fragments too weakly. A star marks what is adsorbed. Each fragment is alone in its cell on a clean face, where a film that grows is crowded and rough. Energies are electronic, with no zero-point energy unless they say so. The slab is Al66Zr18, with its lowest 48 atoms held, in a cell of 1.47 nm² by 25 Å, with a dipole correction. Its k-mesh is 2×2 shifted for structures and 3×3 shifted for energies, which are extrapolated from a Gaussian smearing of 0.2 eV. Each energy had a search for lower electronic states. rev-vdW-DF2's also tested for a magnet, and the other methods have spin only where it found one. Wavenumbers are with the slab held still, so by the reduced mass the stretch of a bond to one of its atoms is too low, by up to about half where that atom is much the lighter. Reactants and products are each at their lowest found, and apart, from runs that aren't among those timed here. Free molecules and solids were relaxed in rev-vdW-DF2 too, in cells and meshes of their own, and each method has one cutoff for them and the slab. Atoms count as bonded within 1.22 times the sum of their covalent radii plus 0.1 Å, and hollows of different stacking aren't told apart.", "search": "The learned potential PET-MAD began 18 scans and 40 guesses with the bonds half made, and refined the lowest, which it also tried at 24 other places. Another learned potential climbed from 32 copies of the lowest tops. DFT tried 4 of the lowest paths, and a lower one may exist. Moves between sites and conformers are taken to be faster than the step. One calculator jumped between all these structures, which is the likely cause of any warning on its trajectory's energy.", "known_errors": ["Against 15 barriers of small molecules on Ru, Rh, Ir and NiAl, derived from measurements (three are those of functionals that match molecular beams, one of them RPBE), the mean absolute error was 0.41 eV (46% of the mean size) in rev-vdW-DF2, 0.50 (55%) in r²SCAN+rVV10, 0.35 (39%) in optB88-vdW and 0.16 (18%) in RPBE. On average rev-vdW-DF2 put the 7 from the gas 0.56 eV (77%) too low, the 5 splittings on the surface 0.29 eV (31%) too low and the 3 recombinations 0.28 eV (22%) too high. In rev-vdW-DF2, 29 differences between them of over 0.2 eV (0.87 on average) were 58% off, and 86% had the right sign. So rev-vdW-DF2 missed our pass mark (0.2 eV and 25%, with differences under 50% off and 85% right in sign). RPBE met it. Trends between faces are barely tested. No measured case had a halogen, a precursor or a large ligand, or was on Mo or a silicide.", "A random 162 steps were searched again on PET-MAD alone, about three times as hard and from another seed. In rev-vdW-DF2 its top was over 0.1 eV lower (about 14% of a typical barrier) in 24, and that much higher in 11. Only 10 of the lower ones were converged saddles that lead to the products, and those were at most 0.5 eV lower.", "As a test of the program alone, VASP made r²SCAN+rVV10 single points on the same structures for 1099 steps of smaller fragments without spin. Its barriers differed from our DFT code's by a mean 0.004 eV (0.6% of their mean size), and by at most 0.03."], "outcome": "The top is a saddle that was converged on DFT's forces, with a negative curvature along its mode. DFT relaxations from its two sides gave the structures before and after it. Those could stop at 0.05 eV/Å, so either may be a shelf and no true minimum.", "top_above_the_reactants_eV": {"rev-vdW-DF2": 1.09, "r²SCAN+rVV10": 1.23, "optB88-vdW": 1.06, "RPBE": 1.15, "range": "0.17 eV, 15% of their mean size (0.17 eV without RPBE)"}, "top_above_the_free_molecule_eV": {"rev-vdW-DF2": -0.05, "r²SCAN+rVV10": -0.02, "optB88-vdW": -0.1, "RPBE": 0.47, "range": "0.57 eV, 356% of their mean size (0.08 eV without RPBE)", "signs": "differ, but only by RPBE's"}, "reaction_energy_eV": {"rev-vdW-DF2": -0.79, "r²SCAN+rVV10": -0.81, "optB88-vdW": -0.82, "RPBE": -0.62, "range": "0.20 eV, 26% of their mean size (0.03 eV without RPBE)", "signs": "agree"}, "rates": {"about": "By transition-state theory, at kT/h over the highest in free energy of the top and the two sides, with no tunnelling, diffusion or count of equivalent paths. Where two fragments meet, a constant is per site, and is to be multiplied by both coverages. The adsorbate's atoms vibrate harmonically on a rigid slab, with imaginary modes and those under 50 cm⁻¹ raised to that, which understates the entropy of what is loosely bound.", "°C": [200, 300, 400], "forward": {"rev-vdW-DF2_zero_point_change_to_the_top_eV": -0.27, "rev-vdW-DF2_prefactor_over_the_top_at_300_°C_per_s": "2.0e+13", "log10_rate_constant_per_s": {"rev-vdW-DF2": [4.4, 6.1, 7.2], "r²SCAN+rVV10": [2.9, 4.8, 6.2], "optB88-vdW": [4.8, 6.3, 7.5], "RPBE": [3.8, 5.6, 6.8], "range": [1.9, 1.5, 1.3], "range_without_RPBE": [1.9, 1.5, 1.3]}}, "backward": {"rev-vdW-DF2_zero_point_change_to_the_top_eV": -0.1, "rev-vdW-DF2_prefactor_over_the_top_at_300_°C_per_s": "1.2e+14", "log10_rate_constant_per_s": {"rev-vdW-DF2": [-5.1, -1.6, 0.8], "r²SCAN+rVV10": [-6.8, -3.1, -0.4], "optB88-vdW": [-5.1, -1.6, 0.8], "RPBE": [-3.8, -0.6, 1.6], "range": [3.0, 2.5, 2.0], "range_without_RPBE": [1.7, 1.5, 1.2]}}, "from_the_gas": {"about": "Of an ideal gas that is trapped at every collision, and then either leaves or takes this step, on 15 sites a nm².", "collisions_per_site_and_s_at_10_Pa": [14000.0, 13000.0, 12000.0], "log10_chance_per_collision": {"rev-vdW-DF2": [-1.0, -1.2, -1.3], "r²SCAN+rVV10": [-1.2, -1.4, -1.5], "optB88-vdW": [-0.6, -0.8, -1.0], "RPBE": [-6.5, -5.8, -5.2], "range": [5.9, 5.0, 4.2], "range_without_RPBE": [0.6, 0.6, 0.5]}}}, "in_rev-vdW-DF2": {"apart": {"CH3NH2*": "N to 1 Al", "CH3NH*": "N to 2 Al", "H*": "H to 2 Al"}, "along_the_path": {"before": {"eV_against_the_top_on_the_structures_mesh": -1.12, "parting_N5–H7_Å": 1.03, "bonded": "N to 1 Al"}, "top": {"eV_against_the_top_on_the_structures_mesh": 0.0, "parting_N5–H7_Å": 1.56, "bonded": "N to 1 Al; H to 1 Al"}, "after": {"eV_against_the_top_on_the_structures_mesh": -1.17, "parting_N5–H7_Å": 3.03, "bonded": "N to 2 Al; H to 2 Al"}}, "at_the_top": {"bonds_to_the_slab_Å": {"N5–Al(s)": [1.89], "H7–Al(s)": [1.81]}, "own_bonds_Å": {"C1–H2": 1.11, "C1–H3": 1.1, "C1–H4": 1.1, "C1–N5": 1.46, "N5–H6": 1.02}, "bader_charge_e": -1.02, "bader_charges_e": {"C1": 0.33, "H2": -0.0, "H3": -0.0, "H4": 0.01, "N5": -1.29, "H6": 0.35, "H7": -0.42}, "work_function_eV": {"clean": 4.21, "with_it": 3.97}, "largest_move_of_a_slab_atom_Å": 0.25, "wavenumbers_cm-1": "944i 101i 61 74 209 278 412 464 777 834 1036 1045 1103 1292 1405 1433 1452 2883 2943 3003 3428", "structure_Å": "C1 0.00 0.00 2.88; H2 0.41 1.03 2.94; H3 -1.02 0.07 2.46; H4 -0.07 -0.40 3.90; N5 0.84 -0.85 2.04; H6 1.42 -1.50 2.57; H7 1.89 0.06 1.33; Al(s) 0.58 -1.16 0.19; Al(s) 2.76 1.05 0.08"}}, "notes": ["No barrier was sought between the gas and its adsorbed state."], "doubts": ["Some of these results are doubtful; see the notes after them."], "notes_on_the_results": {"doubts": ["The top has a second imaginary mode, of 101i cm⁻¹, so a lower structure may lie near."]}, "run_times": ["a search for a fragment's poses with the learned potential PET-MAD (91 atoms): 145 s on 16 vCPUs (AMD EPYC).", "a search for a step's saddles with the learned potential PET-MAD (91 atoms): 743 s on 16 vCPUs (Intel Xeon).", "rev-vdW-DF2 search for a saddle and its ends in our DFT code, with the learned potential PET-MAD choosing the steps, 2 runs (91 atoms): 409 to 2,543 s each on 16 vCPUs (AMD EPYC, Intel Xeon).", "rev-vdW-DF2 relaxation of a slab in our DFT code (84 atoms): 34 s on 16 vCPUs (Intel Xeon).", "rev-vdW-DF2 single point on a slab in our DFT code, with a search for lower electronic states, 3 runs (84 to 91 atoms): 63 to 272 s each on 16 vCPUs (AMD EPYC, Intel Xeon).", "r²SCAN+rVV10 single point on a slab in our DFT code, with a search for lower electronic states, 2 runs (84 to 91 atoms): 99 to 147 s each on 16 vCPUs (AMD EPYC).", "optB88-vdW single point on a slab in our DFT code, with a search for lower electronic states, 2 runs (84 to 91 atoms): 56 to 57 s each on 16 vCPUs (AMD EPYC, Intel Xeon).", "RPBE single point on a slab in our DFT code, with a search for lower electronic states, 2 runs (84 to 91 atoms): 31 to 35 s each on 16 vCPUs (AMD EPYC).", "searches for saddles and their ends with a learned potential, and not DFT (91 atoms): 37 s on one shared H100.", "rev-vdW-DF2 force constants of an adsorbate by finite differences in our DFT code, 2 runs (91 atoms): 265 to 358 s each on 16 vCPUs (AMD EPYC)."]}